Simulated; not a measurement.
{"formula": "Ni4Sb3As", "space_group": "P-6m2", "property": "orbital make-up of the electronic states", "method": {"name": "r²SCAN, with Löwdin's projections of the states", "program": "our DFT code", "known_error": "In our tests on 61 crystals, our DFT code and VASP agreed within 0.05 eV on a centre and 1 point on a share nine times in ten, but another choice of orbitals often changes a share by 10 to 60% of itself, and typically moves a centre by 0.1 eV, or by 0.3 for an early metal's d and 0.7 for a metal's p."}, "notes": ["Our DFT code projects the states on free atoms' orbitals, made orthogonal by Löwdin's method, and our own script averages over energy, so counts and shares are approximate.", "A shell's centre is the mean energy of the middle 80% of its filled states, over all its element's atoms, and its marks are the means around their 10% and 90% points. Its count includes its share of the bonds, so a formally empty shell has one too.", "Energies are from the Fermi level, and states are counted down to −12 eV, or −17 for Sb 5s, Sb 5p, As 4s and As 4p. A shell may have gaps between its marks, so its centre is a mean and needn't be a level. Weight in a distant band can pull a mark far out, and the centre too.", "Densities of states are of both spins, and are converged to about 5%, except beside narrow peaks and in dips. Those at the Fermi level are averaged over about 0.1 eV, so beside a steep edge they take in its tail.", "The rest of the states lies in shells that aren't named, such as most elements' outer s, or in no orbital, as between the atoms. Most metals' empty p shells aren't projected on, so their neighbours' counts and shares take in part of that weight.", "These states are calculated without spin–orbit coupling, which would split Sb 5p."], "structure": {"cell": {"a": 3.855, "c": 10.201}, "sites": [["Ni", "2g", 0, 0, 0.1273], ["Ni", "2g", 0, 0, 0.3817], ["Sb", "1c", "1/3", "2/3", 0], ["Sb", "2i", "2/3", "1/3", 0.2564], ["As", "1d", "1/3", "2/3", 0.5]], "relaxed_in": "r²SCAN", "starting_structure": "a calculated one, made by putting other elements into a structure from the Materials Project or the Crystallography Open Database and relaxing it with the learned potential PET-OMat"}, "values": {"filled_shells": {"Ni 3d": {"electrons_per_atom": 8.9, "centre_eV": -2.32, "lower_mark_eV": -4.0, "upper_mark_eV": -1.1}, "Sb 5s": {"electrons_per_atom": 1.7, "centre_eV": -10.05, "lower_mark_eV": -12.2, "upper_mark_eV": -4.9}, "Sb 5p": {"electrons_per_atom": 3.4, "centre_eV": -4.15, "lower_mark_eV": -7.4, "upper_mark_eV": -1.3}, "As 4s": {"electrons_per_atom": 1.8, "centre_eV": -11.46, "lower_mark_eV": -13.0, "upper_mark_eV": -6.0}, "As 4p": {"electrons_per_atom": 3.7, "centre_eV": -4.05, "lower_mark_eV": -6.8, "upper_mark_eV": -1.1}}, "states_at_the_fermi_level_per_eV_per_atom": 0.47, "mean_states_per_eV_per_atom_in_ranges_from_the_fermi_level": {"−1.5 to 0 eV": 0.77, "−0.3 to 0 eV": 0.53, "0 to 0.3 eV": 0.5, "0 to 1.5 eV": 0.44}, "shares_at_the_fermi_level_percent": {"Ni 3d": 52, "Sb 5p": 25, "As 4p": 10, "Sb 5s": 6, "As 4s": 2, "the rest": 5}, "states_at_the_fermi_level_per_eV_per_atom_of_its_element": {"Ni 3d": 0.48, "Sb 5s": 0.076, "Sb 5p": 0.31, "As 4s": 0.072, "As 4p": 0.38}}, "ground_state": {"method": "r²SCAN", "program": "our DFT code", "energy_above_hull_meV_per_atom": 29, "magnetic_order": "none"}, "notes_on_the_results": {"notes": ["Within 1.5 eV of the Fermi level the density of states, per eV and atom and averaged over about 0.1 eV, is highest (1.89) at the lower end of that range. Within 1.5 eV of the Fermi level it is lowest (0.36) at +0.85 eV."]}, "run_times": {"this_property": ["Our DFT code, r²SCAN single point with density of states (8 atoms, 484 k-points, 2,800-point k-mesh for the density of states): 61 s on 4 vCPUs (AMD EPYC)."]}}